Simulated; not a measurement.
{"formula": "HfRuSb", "space_group": "F-43m", "property": "surface energy and work function", "of": {"face": "(1 1 0)", "termination": "HfRuSb, with HfRuSb at 2.22 Å beneath it as cut"}, "method": {"name": "r²SCAN on a slab", "program": "dft", "known_error": "In our r²SCAN tests, work functions were 0.2 eV too low on average and up to 0.7 (37 faces of 16 crystals), and five elements' mean surface energies within 21% of measurement; compounds' are untested."}, "notes": ["The surface stress is rough: in our test on one face of a metal, it went from 0.8 to 1.9 N/m with the mesh and the thickness.", "The cut breaks 14.3 Hf–Sb (3.14 Å), 7.2 Hf–Ru (2.72 Å) and 7.2 Ru–Sb (2.72 Å) bonds per nm², for the two new faces together.", "The slab is bare and stoichiometric. A learned potential (PET-OMat) chose its cut and starting positions, from which r²SCAN relaxed it. A reconstruction may have been missed, and no other thickness was tried.", "The values leave out spin–orbit coupling."], "values": {"surface_energy_J_per_m2": 1.54, "work_function_eV": 4.06, "tensile_surface_stress_averaged_over_directions_N_per_m": 1.3, "outer_atoms_move_out_from_slab_middle_A": {"Hf": -0.17, "Ru": -0.08, "Sb": 0.04}}, "structure": {"cell": {"a": 6.283}, "sites": [["Hf", "4a", 0, 0, 0], ["Ru", "4c", 0.25, 0.25, 0.25], ["Sb", "4b", 0.5, 0.5, 0.5]], "relaxed_in": "r²SCAN", "starting_structure": "a calculated one from the Materials Project", "slab": {"atoms": 21, "thickness_A": 15.6, "surface_cell": {"a": 4.44, "b": 6.28, "gamma": 90.0}}}, "ground_state": {"method": "r²SCAN", "program": "dft", "energy_above_hull_meV_per_atom": 58, "magnetic_order": "none"}, "run_times": {"this_property": ["The learned potential PET-OMat, first guess at the structure, which DFT may not use (3 atoms): 15 s on 4 vCPUs (AMD EPYC).", "The learned potential PET-OMat, screening and relaxations of candidate slabs, 3 runs (at most 112 atoms): from 23 s (1 face) to 64 s (7 faces) on 16 vCPUs (Intel Xeon), summing to 1.9 min.", "r²SCAN relaxation in a fixed cell, 4 runs (cell with vacuum): from 16 s (12 atoms, 81 k-points, 5 steps) to 83 s (21 atoms, 54 k-points, 5 steps) on 16 vCPUs (AMD EPYC), summing to 3.2 min.", "r²SCAN single point, 5 runs: from 63 s (12 atoms, 169 k-points, cell with vacuum) to 2.2 min (3 atoms, 3,510 k-points) on 4 vCPUs (AMD EPYC), summing to 7.5 min.", "r²SCAN single point, 3 runs (cell with vacuum): from 27 s (15 atoms, 169 k-points) to 74 s (21 atoms, 117 k-points) on 16 vCPUs (AMD EPYC), summing to 2.5 min.", "Together these used 2.5 vCPU-hours.", "These runs were for 4 cuts of its faces together."]}}